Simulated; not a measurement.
{"formula": "K2Ba3Cu2Sb2S10", "space_group": "C2/m", "property": "band gap under pressure", "method": {"name": "r²SCAN+rVV10, from cells of slightly less and more volume with the shape and atoms relaxed, at 0 K", "program": "dft", "known_error": "In our tests of r²SCAN on nine mostly stiff crystals without moments, the gap's dE/d ln V was on average 1.0 eV from the measured one and its dE/dP 7 meV per GPa, though a soft crystal's error per GPa can be many times that."}, "notes": ["The slopes leave out spin–orbit coupling, which can change them.", "The remaining notes are on the crystal's structure and ground state.", "r²SCAN+rVV10 puts Cu's and Ag's filled d levels too high, so such a compound's gap is typically 0.6 to 1.1 eV too narrow, and can close."], "structure": {"cell": {"a": 15.725, "b": 7.275, "c": 9.195, "beta": 115.26}, "sites": [["K", "4i", 0.2901, 0, 0.0646], ["Ba", "2a", 0, 0, 0], ["Ba", "4i", 0.1668, 0, 0.5083], ["Cu", "4h", 0, 0.2943, 0.5], ["Sb", "4i", 0.4319, 0, 0.7851], ["S", "4i", 0.381, 0, 0.4943], ["S", "8j", 0.066, 0.148, 0.7383], ["S", "8j", 0.172, 0.2542, 0.214]], "relaxed_in": "r²SCAN+rVV10", "starting_structure": "a calculated one from the Open Quantum Materials Database"}, "values": {"gap_slope_with_pressure_meV_per_GPa": -49.1, "gap_slope_with_log_volume_eV": 1.67, "least_direct_gap_slope_with_log_volume_eV": 1.65, "hydrostatic_bulk_modulus_GPa": 34.1}, "ground_state": {"method": "r²SCAN+rVV10", "program": "dft", "energy_above_hull_meV_per_atom": 4, "band_gap_eV": 1.45, "band_gap_with_spin_orbit_eV": 1.44, "magnetic_order": "none"}, "notes_on_the_results": {"notes": ["With 2% less and more volume (steps of 0.02 in ln V), and the shape and atoms relaxed, the pressure changes by +0.72 and −0.64 GPa, which is a bulk modulus of 34.1 GPa. Each 1% of volume changes a by 0.38%, b by 0.32% and c by 0.20%, and the angles too.", "The r²SCAN+rVV10 gap changes by −33 meV when squeezed and by +34 meV when stretched, so dE/d ln V is 1.67 eV and dE/dP is −49.1 meV per GPa.", "The least direct gap changes by −33 meV when squeezed and by +33 meV when stretched, so its dE/d ln V is 1.65 eV and its dE/dP is −48.4 meV per GPa."]}, "run_times": {"this_property": ["r²SCAN+rVV10 relaxation in a fixed cell, 7 runs (19 atoms, 100 k-points): from 15 s (1 step) to 42 s (6 steps) on 16 vCPUs (AMD EPYC), summing to 3.6 min.", "r²SCAN+rVV10 single point with band energies, 3 runs (19 atoms, 30 k-points, bands at 36 k-points): 12 to 13 s each on 16 vCPUs (AMD EPYC), summing to 38 s.", "Together these used 68 vCPU-minutes."]}}